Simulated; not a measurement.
{"formula": "La5AlSe4", "space_group": "I4/m", "property": "band gap", "method": {"name": "HSE06, without phonons or spin–orbit coupling", "program": "dft", "known_error": "In our tests HSE06 closed several narrow gaps, of up to 0.3 eV, and an optical one of 0.75 eV. A zero can also be false where the real crystal has a lower symmetry."}, "notes": ["The calculation keeps the crystal's symmetry, so it could miss a gap that needs orbitals or charges to order, or atoms to pair."], "structure": {"cell": {"a": 9.748, "c": 6.132}, "sites": [["La", "2a", 0, 0, 0], ["La", "8h", 0.1985, 0.3995, 0], ["Al", "2b", 0, 0, 0.5], ["Se", "8h", 0.1009, 0.6986, 0]], "relaxed_in": "r²SCAN+rVV10", "starting_structure": "a guess, made by putting other elements into a known structure and scaling its cell"}, "values": {"band_gap_eV": 0.0}, "ground_state": {"method": "r²SCAN+rVV10", "program": "dft", "energy_above_hull_meV_per_atom": 34, "band_gap_eV": 0.0, "magnetic_order": "none"}, "run_times": {"this_property": ["HSE06 single point with band energies (10 atoms, 81 k-points, bands at 6 k-points): 36 s on 16 vCPUs (AMD EPYC)."]}}